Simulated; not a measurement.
{"material": "amorphous SiO₂/largely crystalline HfO₂ with an oxide layer of 50% Dy and 50% V", "family": "dipole layers between amorphous silica and largely crystalline hafnia", "design": {"dopant": "Dy", "codopant": "V", "share": 50}, "added_cations_1e14_per_cm2": {"Dy": 3.63, "V": 3.63}, "method": "Learned potentials made this structure. NEP89 quenched the two films, and PET-MAD relaxed them, and then, with every mass set to 25 u, melted the middle of the stack at 5000 K, held it at 3200 K for 4.5 ps, cooled it to 1400 K in 9 ps and then to 100 K, and relaxed it. r²SCAN in our DFT code at 500 eV (PAW, Γ point, dipole correction) then relaxed it for up to 12 steps, towards 0.12 eV/Å. Atoms tagged 0 stayed where the potentials put them, and those tagged 2 moved as one body. The undoped stacks' and crystalline oxides' values were calculated beforehand in our DFT code, with the same PAW files. A threshold shift is the vacuum step of a blank, which is the same stack with a layer of HfO₂, less this stack's. The learned potential is poor for open 4f shells, so it melted Y in place of Dy, and only the DFT relaxation tells the two apart. There Dy is trivalent, with its 4f electrons held in the core, so their levels are left out of the gap.", "check_against_measurements": "This method missed its check: for six elements, differences between mean shifts were 0.32 V off, where 0.25 was allowed and predicting no change gives 0.44. That supports a large change's direction, and not its size. The other quantities are unchecked. Measured with Dy alone, in other stacks: about −0.25 V from a 1 nm cap, of which an unknown share reached the interface (Van Elshocht et al., Journal of Vacuum Science and Technology B 27, 209, 2009). No measured shift was compared for V.", "limits": "There is no silicon channel, gate metal or fixed charge, and the layer was put at the interface by hand. The potentials have no explicit long-range electrostatics. PET-MAD's energies favour large dipoles more than r²SCAN's do, so it probably exaggerates differences between layers. The slab's free faces can set its gap. The melt's height is fixed by an assumed volume for each oxide, which the added thickness mostly repeats.", "note": "This is one small glass. Its step scatters from glass to glass by 0.6 to 1.2 V, depending on the layer, so only the mean of many is a prediction. A state's shares are as our DFT code divides it among the atoms, and another division would give other shares.", "caution": "Some of these results are doubtful; see the notes after them.", "zero_of_the_shifts": "The blank only adds HfO₂ to HfO₂, which should shift nothing, yet its vacuum step lies 0.26 ± 0.05 V from that of the stack with no layer, for an unknown cause. So the zero of these shifts is unsure by about that much, and those from the blank were mostly more negative than the measured ones.", "threshold_shift_of_all_cells_V": {"mean": -0.297, "standard_error": 0.083, "cells": 126, "mean_from_the_stack_with_no_layer": -0.037}, "r2SCAN": {"vacuum_step_hafnia_less_silica_eV": -0.02, "slab_gap_eV": 1.126, "highest_filled_state_shares": {"O": 0.96, "Si": 0.0, "Hf": 0.04, "V": 0.0, "Dy": 0.0}, "lowest_empty_state_shares": {"O": 0.25, "Si": 0.01, "Hf": 0.01, "V": 0.73, "Dy": 0.0}, "threshold_shift_V": -1.007, "largest_force_left_eV_per_angstrom": 1.16, "dopants": {"Dy": {"effective_coordination_number": 5.96, "oxygen_bond_angstrom": 2.306, "share_of_its_oxygens_on_Si": 0.32, "share_of_its_oxygens_on_Hf": 0.64}, "V": {"effective_coordination_number": 3.82, "oxygen_bond_angstrom": 1.736, "share_of_its_oxygens_on_Si": 0.13, "share_of_its_oxygens_on_Hf": 0.67}}, "Si_O_Si_bridges": 45, "oxygens_on_one_Si": 6, "O_O_bonds": 0}, "structure_from_the_learned_potentials": {"cell_angstrom": [10.5, 10.5, 30.0], "elements": "O Si O Si O O O O O O Si O Si O O O O Si O Si O O O Si O O Si O O O O Si Si Si O O Si O Si O O O O O O O Si Si Si O Si O Si Si O Si O O O O Si O Si Si O O O O O O Si O O Hf O O O O O O O Hf O O Hf O O Hf Hf Hf Hf O O O O O Hf O O O O O Hf O Hf Hf Hf O Hf O Hf Hf O O O Hf O Hf Hf O O O O Hf O O O O O O Hf O O Hf O O Hf O O Hf Hf O O O O O O O O O O O O O O V Dy V V Dy Dy O O O V O Dy O", "tags": "100011000101101101011011100110011111000111001110001001111000010000000100112112122211122211122211212112212121122112112112212212222112221121122211111111111111111111111111", "positions_angstrom": [[0.997, 2.778, 10.651], [8.499, 0.38, 6.646], [6.005, 5.307, 8.238], [9.253, 5.872, 7.181], [6.902, 1.972, 12.238], [6.865, 3.791, 10.289], [2.183, 1.842, 8.427], [8.112, 10.235, 8.089], [0.698, 2.908, 6.506], [6.238, 8.965, 9.472], [9.8, 2.844, 7.354], [9.836, 6.027, 10.97], [0.95, 1.639, 9.511], [5.594, 0.103, 7.62], [5.228, 3.998, 12.373], [9.138, 6.344, 13.577], [1.512, 9.627, 8.095], [6.483, 8.434, 10.96], [10.091, 1.973, 8.69], [9.07, 7.183, 10.079], [4.303, 4.034, 9.965], [7.318, 10.379, 5.634], [6.629, 0.965, 9.966], [3.887, 4.293, 11.526], [6.679, 0.787, 18.994], [7.854, 5.862, 6.349], [1.434, 7.113, 6.332], [10.422, 9.585, 12.707], [3.108, 8.768, 9.909], [1.994, 0.681, 6.066], [9.397, 4.352, 7.72], [2.53, 6.666, 12.771], [10.126, 9.974, 11.177], [1.173, 2.992, 12.225], [3.737, 10.15, 12.377], [5.026, 8.035, 11.618], [5.011, 2.874, 6.431], [5.503, 6.865, 6.131], [4.252, 7.87, 6.139], [7.578, 7.259, 10.809], [2.323, 8.146, 12.141], [0.851, 0.257, 10.395], [9.069, 6.907, 8.445], [4.816, 9.271, 5.423], [9.748, 8.64, 10.306], [3.355, 5.815, 11.672], [6.716, 3.555, 11.914], [2.5, 8.381, 8.487], [2.096, 2.129, 6.822], [8.59, 2.023, 6.624], [3.587, 8.882, 11.418], [5.71, 4.23, 5.85], [5.738, 3.947, 9.115], [10.13, 5.596, 12.52], [1.068, 6.118, 13.04], [7.363, 0.701, 11.392], [10.441, 3.976, 12.727], [1.685, 7.072, 7.951], [0.053, 6.23, 6.213], [9.991, 10.393, 6.34], [1.025, 9.971, 6.565], [7.756, 4.389, 12.823], [6.66, 10.376, 8.802], [6.28, 5.552, 6.637], [3.852, 8.416, 7.606], [5.303, 1.534, 5.549], [3.381, 3.003, 6.397], [5.571, 2.79, 7.976], [1.128, 8.597, 5.737], [8.945, 0.605, 11.167], [5.718, 0.02, 5.997], [2.946, 6.941, 5.646], [1.264, 0.218, 20.864], [6.499, 9.845, 20.304], [6.501, 9.247, 22.757], [2.055, 2.692, 19.439], [9.143, 3.958, 15.583], [6.498, 4.0, 22.758], [8.364, 10.363, 20.92], [8.251, 3.674, 24.569], [8.25, 8.926, 24.57], [4.748, 5.115, 23.052], [6.342, 6.49, 13.673], [7.062, 8.83, 15.011], [9.943, 0.963, 20.434], [9.999, 9.248, 22.754], [1.257, 1.232, 24.517], [8.249, 10.363, 23.044], [6.67, 7.998, 16.906], [3.041, 1.032, 20.312], [5.518, 2.341, 18.534], [10.002, 1.274, 22.563], [4.751, 1.232, 24.516], [2.997, 4.002, 22.759], [4.881, 5.272, 20.871], [6.574, 4.312, 15.308], [4.751, 10.362, 23.045], [4.619, 10.306, 20.867], [1.248, 3.672, 24.577], [8.513, 9.252, 17.094], [2.562, 5.216, 16.212], [6.5, 6.525, 22.567], [2.999, 7.778, 24.149], [8.185, 5.116, 20.968], [2.999, 2.525, 24.144], [3.146, 4.327, 20.393], [10.0, 2.528, 24.145], [0.17, 6.898, 16.336], [9.51, 5.459, 16.972], [1.245, 8.925, 24.571], [1.25, 5.113, 23.052], [9.924, 4.667, 20.042], [0.338, 4.492, 18.124], [3.002, 1.278, 22.557], [3.317, 6.94, 14.135], [2.14, 3.602, 17.512], [4.745, 3.672, 24.573], [6.628, 5.926, 19.959], [10.195, 2.269, 14.953], [10.003, 3.997, 22.758], [8.243, 1.235, 24.514], [1.25, 4.97, 20.89], [1.256, 6.485, 24.521], [1.248, 10.364, 23.044], [6.77, 7.973, 19.893], [3.004, 6.528, 22.564], [2.998, 9.253, 22.762], [9.999, 6.524, 22.567], [8.252, 6.484, 24.522], [1.168, 2.538, 16.106], [2.169, 7.149, 15.922], [6.498, 1.275, 22.558], [4.751, 8.922, 24.57], [6.501, 7.776, 24.149], [8.072, 1.86, 14.464], [9.526, 2.774, 20.013], [10.0, 7.78, 24.146], [5.361, 9.372, 17.684], [8.722, 5.832, 18.701], [6.498, 2.527, 24.142], [8.252, 5.114, 23.049], [4.75, 6.482, 24.526], [10.182, 0.204, 15.52], [4.399, 2.573, 20.233], [3.65, 9.927, 15.472], [0.919, 1.778, 13.299], [8.007, 6.519, 15.827], [2.725, 3.447, 12.304], [6.236, 1.907, 16.466], [6.314, 4.072, 18.656], [10.302, 0.275, 18.473], [6.154, 6.452, 18.028], [1.182, 8.532, 14.816], [3.252, 5.087, 18.643], [6.919, 9.7, 11.934], [7.466, 2.714, 15.747], [5.177, 8.491, 14.156], [9.358, 0.238, 17.098], [3.754, 9.685, 17.206], [1.861, 10.157, 13.691], [9.463, 8.322, 14.873], [8.752, 1.863, 16.923], [3.332, 0.434, 18.325], [5.003, 7.316, 15.964], [7.479, 5.53, 14.27], [2.746, 8.318, 17.471], [4.843, 5.153, 16.953], [4.06, 3.013, 17.247]]}, "structure_after_r2SCAN": {"cell_angstrom": [10.5, 10.5, 30.0], "elements": "O Si O Si O O O O O O Si O Si O O O O Si O Si O O O Si O O Si O O O O Si Si Si O O Si O Si O O O O O O O Si Si Si O Si O Si Si O Si O O O O Si O Si Si O O O O O O Si O O Hf O O O O O O O Hf O O Hf O O Hf Hf Hf Hf O O O O O Hf O O O O O Hf O Hf Hf Hf O Hf O Hf Hf O O O Hf O Hf Hf O O O O Hf O O O O O O Hf O O Hf O O Hf O O Hf Hf O O O O O O O O O O O O O O V Dy V V Dy Dy O O O V O Dy O", "tags": "100011000101101101011011100110011111000111001110001001111000010000000100112112122211122211122211212112212121122112112112212212222112221121122211111111111111111111111111", "positions_angstrom": [[1.132, 2.812, 10.611], [8.499, 0.38, 6.646], [6.005, 5.307, 8.238], [9.253, 5.872, 7.181], [6.968, 2.012, 12.211], [6.936, 3.76, 10.192], [2.183, 1.842, 8.427], [8.112, 10.235, 8.089], [0.698, 2.908, 6.506], [6.284, 8.956, 9.467], [9.8, 2.844, 7.354], [10.053, 6.086, 10.861], [0.968, 1.66, 9.511], [5.594, 0.103, 7.62], [5.428, 4.118, 12.321], [9.406, 6.389, 13.462], [1.512, 9.627, 8.095], [6.609, 8.459, 10.952], [10.091, 1.973, 8.69], [9.177, 7.215, 10.064], [4.342, 4.047, 9.953], [7.318, 10.379, 5.634], [6.711, 0.953, 9.97], [4.053, 4.364, 11.526], [7.448, 0.772, 18.521], [7.854, 5.862, 6.349], [1.434, 7.113, 6.332], [10.678, 9.558, 12.686], [3.076, 8.58, 9.938], [1.994, 0.681, 6.066], [9.397, 4.352, 7.72], [2.836, 6.735, 12.789], [10.243, 9.988, 11.199], [1.372, 3.019, 12.178], [3.801, 10.447, 11.98], [5.158, 8.123, 11.627], [5.011, 2.874, 6.431], [5.503, 6.865, 6.131], [4.252, 7.87, 6.139], [7.695, 7.278, 10.805], [2.706, 8.288, 12.332], [0.916, 0.278, 10.369], [9.069, 6.907, 8.445], [4.816, 9.271, 5.423], [9.816, 8.689, 10.289], [3.571, 5.903, 11.617], [6.889, 3.602, 11.834], [2.5, 8.381, 8.487], [2.096, 2.129, 6.822], [8.59, 2.023, 6.624], [3.759, 9.011, 11.337], [5.71, 4.23, 5.85], [5.738, 3.947, 9.115], [10.401, 5.663, 12.409], [1.317, 6.277, 12.906], [7.463, 0.731, 11.4], [10.73, 4.083, 12.638], [1.685, 7.072, 7.951], [0.053, 6.23, 6.213], [9.991, 10.393, 6.34], [1.025, 9.971, 6.565], [8.049, 4.453, 12.553], [6.66, 10.376, 8.802], [6.28, 5.552, 6.637], [3.852, 8.416, 7.606], [5.303, 1.534, 5.549], [3.381, 3.003, 6.397], [5.571, 2.79, 7.976], [1.128, 8.597, 5.737], [9.054, 0.615, 11.233], [5.718, 0.02, 5.997], [2.946, 6.941, 5.646], [2.053, 0.288, 20.596], [7.298, 10.064, 20.023], [7.32, 9.362, 22.483], [2.724, 2.756, 19.288], [9.497, 3.912, 15.404], [7.317, 4.116, 22.484], [9.166, 10.532, 20.641], [9.07, 3.789, 24.295], [9.069, 9.041, 24.296], [5.567, 5.23, 22.778], [6.66, 6.503, 13.546], [7.523, 8.743, 14.999], [10.762, 1.105, 20.181], [10.818, 9.364, 22.48], [2.076, 1.347, 24.243], [9.068, 10.478, 22.77], [7.193, 7.886, 16.962], [3.809, 1.128, 20.098], [6.071, 2.178, 17.96], [10.821, 1.389, 22.289], [5.57, 1.347, 24.242], [3.816, 4.117, 22.485], [5.678, 5.342, 20.597], [6.857, 4.177, 14.859], [5.57, 10.477, 22.771], [5.43, 10.46, 20.588], [2.067, 3.787, 24.303], [9.055, 9.073, 17.005], [2.987, 5.211, 16.048], [7.319, 6.64, 22.293], [3.818, 7.893, 23.874], [8.936, 5.203, 20.743], [3.818, 2.64, 23.87], [3.934, 4.407, 20.11], [10.819, 2.643, 23.871], [0.481, 6.807, 16.094], [9.875, 5.358, 16.798], [2.064, 9.04, 24.297], [2.068, 5.228, 22.777], [10.691, 4.818, 19.859], [0.888, 4.618, 17.92], [3.821, 1.394, 22.282], [3.675, 6.847, 14.139], [2.668, 3.628, 17.316], [5.564, 3.787, 24.298], [7.394, 6.217, 19.876], [10.531, 2.211, 14.95], [10.822, 4.112, 22.484], [9.062, 1.35, 24.24], [2.052, 5.09, 20.621], [2.075, 6.6, 24.246], [2.067, 10.48, 22.769], [7.469, 8.203, 19.48], [3.823, 6.643, 22.29], [3.817, 9.368, 22.488], [10.818, 6.639, 22.293], [9.07, 6.599, 24.248], [1.578, 2.528, 16.028], [2.482, 7.142, 15.864], [7.317, 1.39, 22.284], [5.57, 9.037, 24.296], [7.32, 7.891, 23.875], [8.543, 1.83, 14.218], [10.312, 2.924, 19.812], [10.819, 7.896, 23.872], [5.83, 9.318, 17.463], [9.225, 5.962, 18.534], [7.317, 2.642, 23.868], [9.07, 5.229, 22.775], [5.569, 6.597, 24.252], [10.567, 0.117, 15.452], [5.174, 2.657, 19.746], [4.128, 9.891, 15.269], [1.156, 1.787, 13.216], [8.255, 6.334, 15.728], [2.908, 3.505, 12.273], [6.539, 1.566, 15.933], [7.166, 3.655, 17.456], [10.808, 0.354, 18.218], [6.644, 6.228, 18.014], [1.609, 8.53, 14.736], [3.94, 5.109, 18.356], [7.046, 9.716, 11.934], [7.712, 2.599, 15.466], [5.613, 8.45, 14.187], [9.682, 0.184, 16.991], [4.238, 9.668, 17.008], [2.179, 10.215, 13.62], [9.864, 8.344, 14.752], [9.084, 1.797, 16.662], [3.976, 0.512, 18.073], [5.496, 7.226, 15.917], [7.787, 5.505, 14.109], [3.167, 8.364, 17.331], [5.378, 5.112, 16.629], [4.526, 3.007, 16.903]]}, "notes_on_the_results": {"known_limit": "Where our DFT code holds a lanthanide's 4f shell in the core, it uses pslibrary's PAW files with an added f projector. That projector was set by agreement with VASP, so a repeat in VASP isn't wholly independent. "}, "run_times": ["melt and quench of 2 cells with the learned potential PET-MAD, 64 runs (168 atoms): 2,543 to 5,725 s each on 4 vCPUs (AMD EPYC, Intel Xeon).", "r²SCAN relaxation in our DFT code, 128 runs (168 atoms): 115 to 1,198 s each on 16 vCPUs (AMD EPYC, Intel Xeon).", "HSE06 single point in our DFT code, 4 runs (168 atoms): 693 to 1,513 s each on 16 vCPUs (AMD EPYC, Intel Xeon)."]}